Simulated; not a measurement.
{"formula": "NaSc3Cl8", "space_group": "R-3m", "property": "electric field gradients and quadrupole couplings", "method": {"name": "r²SCAN+rVV10", "program": "dft", "known_error": "In our tests on 74 crystals, none a known magnet or with a U, 83 quadrupole couplings lay typically 10% from the measured ones, but small ones can be far off, and in four salts with nearly degenerate d orbitals Fe's Mössbauer splittings were mostly 1.6 to 3 times too large."}, "notes": ["The gradients are for atoms at rest. Vzz is the tensor's principal value of largest size. A coupling is the size of eQVzz/h, for the isotope's tabulated quadrupole moment Q (Stone, IAEA, INDC(NDS)-0833, 2021). A site's number counts its element's sites in the structure's order.", "The gradients are those of the magnetic state, whose order, uneven filling of the orbitals or slight distortion can give a site a gradient or an asymmetry that the structure's symmetry forbids. Where it makes a site's atoms differ, the largest is given. An NQR line leaves out the hyperfine field of that order, which would split it.", "The remaining notes are on the crystal's structure and ground state.", "Without a U, r²SCAN+rVV10 can turn an insulating oxide or halide with moments into a metal.", "r²SCAN+rVV10 can give a metal moments that are too large, or that the real one lacks, and can choose the wrong order."], "caution": "Some of these results are doubtful; see the notes after them.", "structure": {"cell": {"a": 7.428, "c": 17.766}, "sites": [["Na", "3a", 0, 0, 0], ["Sc", "9e", 0.5, 0, 0], ["Cl", "6c", 0, 0, 0.2504], ["Cl", "18h", 0.1591, 0.8409, 0.5856]], "relaxed_in": "r²SCAN+rVV10", "starting_structure": "a calculated one from the Alexandria database"}, "values": {"sites": {"Na": {"Vzz_1e21_V_per_m2": 0.07, "asymmetry": 0.0, "isotope": "23Na", "quadrupole_coupling_size_MHz": 0.174, "highest_NQR_line_MHz": 0.087}, "Sc": {"Vzz_1e21_V_per_m2": -0.38, "asymmetry": 0.33, "isotope": "45Sc", "quadrupole_coupling_size_MHz": 2.0, "highest_NQR_line_MHz": 0.423}, "Cl1": {"Vzz_1e21_V_per_m2": -1.01, "asymmetry": 0.01, "Vzz_axis": "along c", "isotope": "35Cl", "quadrupole_coupling_size_MHz": 1.99, "highest_NQR_line_MHz": 0.996}, "Cl2": {"Vzz_1e21_V_per_m2": -3.91, "asymmetry": 0.47, "Vzz_axis": "towards a neighbouring Na", "isotope": "35Cl", "quadrupole_coupling_size_MHz": 7.73, "highest_NQR_line_MHz": 4.0}}}, "ground_state": {"method": "r²SCAN+rVV10", "program": "dft", "energy_above_hull_meV_per_atom": 20, "magnetic_order": "antiferromagnetic", "kind_of_order_is_decided_in_this_method": false}, "notes_on_the_results": {"notes": ["By Löwdin's projections, Cl1's p orbital along the axis of Vzz holds 1.83 electrons, and the two across it 1.81 each on average; Cl2's p orbital along the axis of Vzz holds 1.89 electrons, and the two across it 1.82 each on average. These counts move charge from anions to cations, so they compare only between sites with like neighbours, and to about 0.03 electron. In our tests an imbalance of under 0.2 electron followed the gradient poorly.", "At Na and Sc, a coarser mesh of k-points may change the gradient by up to a quarter, or by 0.04 × 10²¹ V/m² where it is small.", "The remaining notes are on the crystal's structure and ground state.", "The crystal's relaxation began in space group C2/m with 12 atoms in the primitive cell, and ended within 0.03 Å of the higher symmetry of space group R-3m.", "The magnetic order is undecided, since the lowest states are too close to rank with confidence."]}, "run_times": {"this_property": ["r²SCAN+rVV10 single point with electric field gradients, 2 runs (24 atoms, spin-polarised): 1.9 min (192 k-points) and 2.9 min (375 k-points) on 16 vCPUs (Intel Xeon).", "r²SCAN+rVV10 single point (24 atoms, 192 k-points, spin-polarised): 3.0 min on 16 vCPUs (Intel Xeon).", "Together these used 2.1 vCPU-hours."]}}